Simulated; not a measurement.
{"property": "how strain changes a point defect's energies", "host": "θ-phase CuAl2", "formula": "CuAl2", "defect": "Ge on a site of Al", "symbol": "Ge_Al", "method": "Plane-wave PAW DFT, in a supercell of 96 sites with 6×6×6 k-points, Methfessel–Paxton smearing of 0.2 eV and the defect's own symmetry, at 0 K and without vibrations, dispersion or spin–orbit coupling. It started on that site and was rattled and relaxed, and no other site was searched. PBEsol relaxed the atoms to 0.005 eV/Å without strain, and to 0.01 at each strain of the series. r²SCAN and RPBE each moved the atoms again, without strain. Each method has its own lattice and elastic constants, and its cutoff's middle is 390 eV in PBEsol, 450 eV in r²SCAN and 390 eV in RPBE. Each relaxed cell was searched for lower electronic states of that symmetry. A strained one starts from the unstrained structure and magnetic order, so another form may come lower under strain. Dipoles come from the stress less the perfect supercell's, averaged over the defect's own symmetry.", "known_error": "On about 4×4×4 k-points the main method (PBEsol, or RPBE in Fe, Co and Ni) missed 63 measured volumes of solutes and vacancies in elemental metals by just over 25% of their mean size on average, with every clear sign right, which narrowly fails a mark that was set beforehand. It was worst in iron and for both vacancies that were checked, whose contractions came out about twice the measured ones. No compound was checked. The series' departures from straight lines depend on the k-mesh, and are unsure.", "definitions": "Strain and stress are positive in tension. The conventional cell's a lies along x and its b in the plane of x and y, and tensors are listed as xx, yy, zz, yz, xz and xy. The elastic dipole is minus the formation energy's slope in the strain, with the atoms' chemical potentials fixed. The relaxation volume is that energy's slope in the pressure, where 1 Å³ is 6.24 meV/GPa. It's the crystal's change of volume at a fixed number of sites. An atom's listed neighbours are only its nearest, and may leave out bonds that are over about a tenth longer. Under biaxial strain the crystal is a film on the named plane with a free face, and under uniaxial stress a bar along the named direction with free sides, both by linear elasticity.", "notes": ["In this host the slopes under biaxial strain or uniaxial stress may depend on the k-mesh. In three of eight repeats on a finer k-mesh in non-cubic metals, a single defect's slope under biaxial strain or uniaxial stress moved by 12 to 17%, while its volume held."], "host_crystal": {"space_group": "I4/mcm", "a_b_c_Å": {"PBEsol": [5.999, 5.999, 4.818], "r²SCAN": [6.001, 6.001, 4.8], "RPBE": [6.107, 6.107, 4.913]}, "volume_per_atom_Å3": {"PBEsol": 14.45, "r²SCAN": 14.4, "RPBE": 15.27}, "bulk_modulus_GPa": {"PBEsol": 109, "r²SCAN": 114, "RPBE": 94}, "elastic_constants_in_PBEsol_GPa": {"C11": 186, "C12": 78, "C13": 65, "C33": 194, "C44": 33, "C66": 54}}, "structure_in_PBEsol": {"point_group_within_0.04_Å": "mm2", "in_words": "One Ge has 4 Cu at 2.58 Å and 1 Al at 2.61 Å, and lies on a site of Al, which in the perfect crystal has 5 neighbours at a mean 2.59 Å.", "nearest_atoms_Å": ["Ge 0.00 0.00 0.00", "Cu -0.92 2.08 1.20", "Cu -0.92 2.08 -1.20", "Cu 2.08 -0.92 -1.20", "Cu 2.08 -0.92 1.20", "Al -1.84 -1.84 0.00"]}, "Bader_charges_and_volumes_in_PBEsol": "Ge -0.55 e and 19.3 Å³; the perfect host's Al +0.90 e and 11.9 Å³; the perfect host's Cu -1.81 e and 19.5 Å³", "elastic_dipole_eV": {"PBEsol": [-0.1, -0.1, 2.0, 0.0, 0.0, 0.1], "r²SCAN": [0.1, 0.1, 2.8, 0.0, 0.0, 0.0], "RPBE": [0.2, 0.2, 2.0, 0.0, 0.0, 0.0]}, "relaxation_volume_Å3": {"PBEsol": 0.9, "r²SCAN": 1.4, "RPBE": 1.4}, "slopes_of_the_formation_energy": {"meV_per_%_of_biaxial_strain": {"(0 0 1)": {"PBEsol": 16, "r²SCAN": 17, "RPBE": 9}}, "meV_per_%_of_strain_under_uniaxial_stress": {"[1 0 0]": {"PBEsol": 5, "r²SCAN": 5, "RPBE": 3}}}, "agreement_of_the_methods": "Each of the defect's volumes and slopes has 3 methods. Of the 2 that aren't close to zero, they agree on every sign, and their range is a median 42% of the largest size.", "series_in_PBEsol": {"hydrostatic_pressure": {"volume_change_%": [-1.5, 0.0, 1.5], "pressure_GPa": [1.69, 0.0, -1.58], "defect": {"change_in_formation_energy_meV": [10, 0, -9], "mean_distance_from_Ge_to_its_4_nearest_Cu_Å": [2.563, 2.576, 2.588]}}, "biaxial_strain_on_(0 0 1)": {"strain_%": [-2.0, -1.0, 0.0, 1.0, 2.0], "stress_GPa": [-4.53, -2.26, 0.0, 2.13, 4.16], "volume_change_per_unit_strain": 1.33, "defect": {"change_in_formation_energy_meV": [-12, -11, 0, 19, 35], "mean_distance_from_Ge_to_its_4_nearest_Cu_Å": [2.537, 2.557, 2.576, 2.594, 2.614]}}, "uniaxial_stress_along_[1 0 0]": {"strain_%": [-1.0, 0.0, 1.0], "stress_GPa": [-1.43, 0.0, 1.45], "volume_change_per_unit_strain": 0.44, "defect": {"change_in_formation_energy_meV": [-4, 0, 7], "mean_distance_from_Ge_to_its_4_nearest_Cu_Å": [2.57, 2.576, 2.582]}}}, "run_times": ["PBEsol relaxation, in the DFT code (96 atoms): 28 s on 32 vCPUs (AMD EPYC).", "PBEsol relaxation and search for lower states of the perfect supercell, in the DFT code (96 atoms): 37 s on 32 vCPUs (AMD EPYC).", "PBEsol relaxation and search for lower states, in the DFT code (96 atoms): 263 s on 32 vCPUs (Intel Xeon).", "PBEsol relaxations and searches for lower states under strain of the perfect supercell, in the DFT code, 3 runs (96 atoms): 70 to 139 s each on 32 vCPUs (AMD EPYC).", "PBEsol relaxations and searches for lower states under strain, in the DFT code, 3 runs (96 atoms): 302 to 787 s each on 32 vCPUs (AMD EPYC, Intel Xeon).", "r²SCAN relaxation and search for lower states of the perfect supercell, in the DFT code (96 atoms): 51 s on 32 vCPUs (AMD EPYC).", "r²SCAN relaxation and search for lower states, in the DFT code (96 atoms): 403 s on 32 vCPUs (Intel Xeon).", "RPBE relaxation and search for lower states of the perfect supercell, in the DFT code (96 atoms): 33 s on 32 vCPUs (AMD EPYC).", "RPBE relaxation and search for lower states, in the DFT code (96 atoms): 225 s on 32 vCPUs (Intel Xeon)."]}